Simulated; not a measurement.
{"material": "amorphous Sn₃₄Al₃₂In₂₀Ga₁₄ oxide", "nominal_atomic_percent": {"Al": 11.99, "Ga": 5.24, "In": 7.49, "O": 62.55, "Sn": 12.73}, "how_its_cells_were_made": "The learned potential PET-MAD-S 1.6 cooled 6 melts of about 99 atoms (starting temperature 3300 to 3800 K) at 73 to 85 K/ps, with its pressure corrected to DFT's, to 45% of their starting temperature, and then to 300 K in a few ps. VASP, in r²SCAN+rVV10 without spin, then relaxed each glass's atoms and volume at 0 K. Springs kept the hot anions from pairing. So fast a quench leaves more disorder than a real glass has, and the composition may really crystallise or unmix.", "cell": "Number 5 of 6. One cell's values scatter about the glass's.", "atoms_in_the_cell": {"Al": 11, "Ga": 5, "In": 8, "O": 60, "Sn": 12}, "structure": {"method": "A learned potential's quench, last relaxed in r²SCAN+rVV10 by our DFT code.", "cubic_cell_side_angstrom": 10.434, "positions_angstrom": {"Al": [[4.74, 9.19, 5.28], [4.8, 8.24, 9.04], [7.65, 3.23, 9.01], [0.8, 0.69, 2.17], [4.85, 6.41, 6.94], [10.34, 3.32, 3.87], [2.61, 3.13, 3.43], [1.69, 9.19, 5.84], [5.28, 1.93, 4.74], [9.59, 8.83, 8.36], [0.0, 6.72, 5.68]], "Ga": [[8.2, 8.04, 0.79], [3.37, 3.17, 0.35], [5.15, 3.22, 7.64], [5.49, 4.87, 3.58], [4.31, 0.48, 2.39]], "In": [[6.78, 2.55, 1.58], [0.23, 8.08, 2.95], [5.44, 8.14, 2.21], [2.98, 1.06, 7.06], [8.95, 0.79, 10.16], [9.95, 1.44, 6.61], [7.77, 3.99, 6.0], [5.57, 5.53, 0.03]], "O": [[5.81, 4.38, 1.82], [3.86, 6.7, 2.35], [3.72, 4.72, 4.26], [8.24, 8.15, 7.23], [6.93, 2.55, 7.31], [4.3, 7.31, 5.45], [9.34, 4.41, 2.96], [9.52, 2.42, 8.8], [1.62, 5.97, 5.57], [9.88, 7.07, 8.82], [6.24, 3.48, 4.58], [4.48, 9.4, 3.55], [5.91, 6.93, 8.33], [8.52, 1.34, 1.8], [4.27, 1.82, 8.55], [4.66, 1.97, 0.87], [3.82, 1.84, 3.6], [7.68, 6.37, 0.01], [4.02, 2.6, 6.07], [6.29, 1.19, 3.27], [1.41, 5.16, 8.02], [6.48, 6.47, 3.44], [5.94, 9.65, 8.42], [9.04, 5.71, 5.84], [1.46, 2.7, 7.33], [9.35, 2.84, 5.24], [0.36, 0.3, 0.51], [8.43, 4.6, 8.12], [8.41, 0.25, 5.27], [1.48, 3.55, 4.72], [1.95, 2.33, 10.03], [1.16, 0.39, 6.05], [3.34, 9.57, 6.34], [8.93, 0.07, 7.83], [5.99, 4.01, 9.17], [10.14, 10.06, 3.06], [9.59, 7.1, 1.51], [8.61, 9.17, 9.91], [1.83, 8.41, 4.28], [3.67, 9.72, 9.47], [4.14, 4.81, 7.22], [6.5, 5.8, 6.21], [1.32, 6.25, 2.82], [8.2, 3.69, 0.33], [3.51, 7.34, 8.1], [9.44, 7.74, 4.56], [5.52, 0.45, 5.8], [2.73, 3.95, 1.91], [1.91, 7.54, 0.1], [0.66, 8.01, 6.72], [2.46, 10.39, 1.82], [7.54, 8.8, 2.37], [0.93, 9.24, 8.76], [7.04, 1.62, 9.89], [5.42, 10.06, 1.13], [0.93, 2.24, 2.86], [6.49, 8.66, 5.4], [3.51, 4.97, 10.17], [0.56, 4.89, 0.23], [5.19, 7.56, 0.22]], "Sn": [[8.08, 0.11, 3.31], [5.27, 0.61, 9.81], [7.17, 10.04, 6.77], [7.92, 6.46, 8.3], [1.95, 9.65, 10.42], [2.35, 5.82, 1.16], [0.74, 3.55, 9.09], [2.45, 4.23, 6.33], [7.59, 7.04, 5.02], [9.22, 5.15, 1.15], [2.9, 6.65, 4.14], [1.51, 7.14, 8.5]]}}, "density": {"method": "The volume that VASP's r²SCAN+rVV10 gave after the learned potential's quench.", "known_error": "It was 4% from the measured density (root mean square) in 45 oxide glasses and dense films.", "g_per_cm3": 5.77}, "thermal_conductivity": {"method": "Calculated by the harmonic theory of Allen and Feldman, in r²SCAN+rVV10 without spin, by our plane-wave PAW DFT code. That relaxed the cell's atoms again at its volume, to 0.003 eV/Å, and found its force constants by perturbation theory, at 500 eV and Γ. They were interpolated to 4×4×4 wavevectors, with the long-ranged forces of the Born charges. A mode's diffusivity sums its couplings to the others by the heat flux, and we gave that sum's delta function a Gaussian's standard deviation of 1.3 meV, which is four spacings of the lower half of the modes. The modes have Bose–Einstein statistics, and the structure is frozen at every temperature. Anharmonicity, the long free paths of sound waves, any electrons' heat and a film's interfaces are left out.", "known_error": "It usually reads low, and it failed its check on films. For about 55 bulk oxide glasses at room temperature, it gave a median 0.8 of the measured value, and 0.65 to 1.1 for eight in ten. About a quarter of those were measured as diffusivities, which we multiplied by our own heat capacities. For 19 oxide and nitride films the median was 0.8 too, but that range was 0.5 to 1.6, and it predicted the changes between one laboratory's films no better than assuming none. In–Zn and In–Ga–Zn oxides read 0.45 to 0.75, and no oxide of Hf or Zr could be checked. Other temperatures are nearly unchecked, and the cold values can be much lower still, as Si₃N₄'s was at 100 K.", "at_300_k_w_per_m_k": 0.851, "along_x_y_and_z_at_300_k_w_per_m_k": [0.846, 0.872, 0.836], "by_temperature_w_per_m_k": {"100 K": 0.432, "150 K": 0.591, "200 K": 0.707, "250 K": 0.791, "300 K": 0.851, "400 K": 0.927, "500 K": 0.969, "600 K": 0.995}}, "dielectric_response": {"method": "Perturbation theory in r²SCAN+rVV10 by our DFT code, on a shifted 2×2×2 mesh, with the ions' part from the harmonic modes at Γ. One soft mode can dominate that part in a cell.", "known_error": "These weren't themselves checked against measurements. In 356 oxide cells both constants were a median 2% above those of a method in VASP, whose static constant erred by about 25% against measured oxides. That one was 1.6 to 1.8 times too high for five of nine films with much La or Zr, and only 0.4 to 0.6 of the four highest measured constants, those of Nb₂O₅, SrTa₂O₆, LaLuO₃ and a bismuth borate.", "electronic_dielectric_constant": 3.87, "static_dielectric_constant": 13.6, "mean_born_charges_e": {"Al": 2.95, "Ga": 2.96, "In": 3.31, "O": -2.03, "Sn": 4.01}}, "run_times": ["r²SCAN+rVV10 relaxation, perturbation theory with a field and Allen–Feldman sums in our DFT code (96 atoms): 442 s on 16 vCPUs (AMD EPYC)."]}